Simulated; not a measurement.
{"formula": "BaAuPuTe3", "space_group": "Cmcm", "property": "effective masses", "method": {"name": "r²SCAN+rVV10 without spin–orbit coupling or phonons, as the bare bands' conductivity masses, averaged over each edge's carriers at 300 K", "program": "The DFT code and BoltzTraP2 26.3.1", "known_error": "We have no test on magnets or on bands as narrow as its electrons', whose masses depend strongly on the functional, and whose real carriers often hop as small polarons."}, "notes": ["A carrier's mass is the harmonic mean over directions.", "The distance to the next band is the least at one k-point, among the states within 0.1 eV of the edge.", "A density-of-states mass is that of one band with both spins which would hold as many carriers.", "The moments are held in their order, which a real crystal may have lost at 300 K. Another order, even of nearly the same energy, can halve or double a heavy mass.", "In reality an actinide's 5f bands are much changed by spin–orbit coupling and by correlation, which are left out, so the figures for any edge that is made of them are only a rough guide.", "Coordinates of k are in the reciprocal axes of the conventional cell.", "The remaining notes are on the crystal's structure and ground state.", "A partly filled 5f shell has several states in r²SCAN, and a calculation can end in one that is up to 0.1 eV per atom above the lowest, with another gap and another ranking of the magnetic orders.", "Without spin–orbit coupling, a narrow gap in r²SCAN+rVV10 of a compound of Sb, Te, Hg or Tl can be too wide as well as too narrow.", "r²SCAN+rVV10 can choose the wrong magnetic order, or give one to a crystal that really has none."], "caution": "Some of these results are doubtful; see the notes after them.", "structure": {"cell": {"a": 4.484, "b": 15.072, "c": 11.474}, "sites": [["Ba", "4c", 0, 0.2437, 0.25], ["Au", "4c", 0, 0.535, 0.25], ["Pu", "4a", 0, 0, 0], ["Te", "4c", 0, 0.9202, 0.25], ["Te", "8f", 0, 0.3584, 0.5545]], "relaxed_in": "r²SCAN+rVV10", "starting_structure": "a calculated one from the Alexandria database"}, "values": {"electron_mass_mₑ": 7.0, "electron_masses_by_direction_mₑ": {"along c": 4.5, "along a": 7.8, "along b": 13}, "electron_density_of_states_mass_mₑ": 7.3, "effective_density_of_conduction_states_at_300_K_per_cm3": 4.9e+20, "conduction_bottom_at": "zone-boundary point k = (0, 1, 0)", "distance_to_the_next_conduction_band_of_its_spin_eV": 0.0, "distance_to_the_conduction_bottom_of_the_other_spin_eV": 0.76, "hole_mass_mₑ": 0.69, "hole_masses_by_direction_mₑ": {"along c": 0.47, "along a": 0.65, "along b": 1.4}, "hole_density_of_states_mass_mₑ": 0.45, "effective_density_of_valence_states_at_300_K_per_cm3": 7.5e+18, "valence_top_at": "Γ", "distance_to_the_next_valence_band_of_its_spin_eV": 0.23, "distance_to_the_valence_top_of_the_other_spin_eV": 0.45}, "ground_state": {"method": "r²SCAN+rVV10", "program": "dft", "energy_above_hull_meV_per_atom": 0, "magnetic_order": "ferromagnetic", "kind_of_order_is_decided_in_this_method": false}, "notes_on_the_results": {"notes": ["The gap of these bands, 0.22 eV, is well under HSE06's, 1.04, so their edges may be other states than the real ones, or have other shapes.", "The remaining notes are on the crystal's structure and ground state.", "The ground state's moments on plutonium are the spins alone, without the orbital moments that spin–orbit coupling brings. The real moments on plutonium, and their order, may be quite different, or they may vanish.", "The magnetic order is undecided, since the lowest states are too close to rank with confidence.", "The gap depends on the order: in r²SCAN+rVV10 and on the same k-points, another state, with opposed spins and no net moment, has a gap that is 0.12 eV wider."]}, "run_times": {"this_property": ["r²SCAN+rVV10 single point with band energies, 6 runs (12 atoms, 160 k-points, spin-polarised): from 62 s (bands at 34 k-points) to 3.6 min (bands at 320 k-points) on 16 vCPUs, summing to 14 min.", "BoltzTraP2, band interpolation and Boltzmann transport (12 atoms, 9 bands, 716 irreducible k-points): 16 s on 4 vCPUs (Intel Xeon).", "Together these used 3.7 vCPU-hours."]}}